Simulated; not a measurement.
{"film": "amorphous In–Zn oxide (In:Zn = 5:1)", "defect": "an oxygen vacancy", "method": "Plane-wave PAW DFT in VASP 6.6.1, with the potentials In_d, Ga_d_GW, Zn, O and H, at 450 eV, in a periodic amorphous cell of about 72 metal atoms, made self-consistent at the one k-point (¼, ¼, ¼). Each run begins with a rough one in PBEsol, which in a charged cell gives a BRMIX warning, as it starts from neutral atoms. Every run is a single point at a structure that r²SCAN relaxed in our DFT code, in a cell that a learned potential had quenched. A defect's structure is a minimum from a search about one site. It needn't be the lowest there, nor its charge the stable one. The cell has one defect for about 100 O, and a uniform background cancels any charge. Its O are matched to the perfect film's by the least movement, which also names any vacant site, and a distance from the defect is from the nearest of that site and its H. r²SCAN and LAK are meta-GGAs, and HSE06 is a screened hybrid. A quadrupole coupling, as NMR sees it, is C_Q = eQV_zz/h, where V_zz is the largest principal value in size of the electric field gradient at the nucleus, with the atoms at rest and no spin. η is that tensor's asymmetry, from 0 to 1, and near 1 the sign of C_Q means little. Q is 2.85783 for ²H, −25.58 for ¹⁷O, 772 for ¹¹⁵In, 107 for ⁷¹Ga and 122 for ⁶⁷Zn, in mb (Pyykkö, Mol. Phys. 116, 1328, 2018), the last good to 8%. The cores are frozen, so their polarisation is left out. The atoms described are any H, any hydroxyl's O, the nearest metal to any H on metal and, where electrons are trapped, the nearby metal or pair of metals whose spheres gain most s electrons in r²SCAN. Beside an H, those must also match the metals that hold the electrons in our DFT code. If that leaves no O or no metal, the most changed one is added, which is that within 4 Å whose 1s level the defect moves most, up or down. In, Ga and Zn count as bonded to O within 2.65, 2.35 and 2.5 Å, and to H within 2.45, 2.2 and 2.25, and H to O within 1.3.", "film's_making": "The film is modelled by 7 cubic, periodic and stoichiometric cells of 174 atoms, with no surface and no hydrogen of their own. A learned potential cooled each from a melt, at 30 K/ps from 1,900 to 700 K, at no pressure. Most compositions were cooled more slowly, but those like this one then tend to crystallise. 1 more of this film's cells was dropped for beginning to crystallise. r²SCAN relaxed the cells to zero pressure, though a cube keeps a shear stress of about 1 GPa, and aged them: it put a vacancy (neutral, and +2) or a proton at each O, or a hydride beside each metal atom, relaxed, undid that and relaxed again, and kept any form that was over 0.04 eV lower with no O–O or metal–metal bond. A wider search can still find lower ones. A sputtered or ALD film isn't made so, and its structure may differ.", "known_errors": "Against PySCF's r²SCAN with all electrons in 11 small molecules, the gradients at In, Ga and Zn were on average 10 to 12% too small with the usual potentials, and 2 to 4% with semicore ones, which free the next s and p shells. With either they were about 4% too small at O, and 3% too large at H. In four cells of amorphous InGaZnO₄, semicore potentials raised In's by 10%, Ga's by 9% and Zn's by 4%. No value here is corrected for that. In five defects' cells with the usual potentials, a cutoff of 600 eV or four k-points moved an element's in r²SCAN by under 1% on average. No larger cell was tried, and no second code has repeated a film.", "lab_check": "Against seven measured couplings of Zn, Ga and O in crystalline oxides and hydroxides, r²SCAN's median miss was 20%, which misses our bar of 15%, LAK's 20% and HSE06's 18%. r²SCAN's were 20 to 26% too small at three Ga, 43% at the one Zn, and up to 17% too large at three O. With semicore potentials, which we tried afterwards, its median miss was 18%. We found none at In or H, or in a film.", "series": "Quadrupole couplings: oxygen vacancies in amorphous In–Zn oxide (In:Zn = 5:1)", "cell": {"name": "cell 4, site 123", "atoms_with_no_defect": "In60 Zn12 O102", "side_Å": 13.25, "film's_density_g/cm³": 6.63}, "charge": "0", "metals_about_the_vacant_site_in_the_perfect_film": "In4", "atoms_within_4_Å_of_the_defect_or_described_below,_by_their_numbers_in_this_cell,_xyz_in_Å": "the vacant site: 0.00 0.00 0.00; In 34: 1.45 -0.41 1.16; In 53: -0.29 1.83 0.58; In 47: -0.95 -0.52 -2.00; O 77: -1.68 1.38 -1.04; In 58: -1.82 -1.10 1.19; O 88: 0.28 -2.07 1.66; O 156: -1.31 0.71 2.25; O 134: -2.36 -1.44 -0.75; O 85: 2.73 -0.95 -0.42; O 86: 0.21 -2.22 -2.37; O 138: 1.77 1.20 2.49; O 164: 0.19 0.83 -3.21; O 153: 0.64 3.27 -0.92; In 30: -0.77 2.64 -2.60; In 45: 2.29 -2.44 -1.87", "about_this_form": ["In r²SCAN this form's highest filled level lies over the conduction edge or within 0.3 eV of it, so in a larger cell the band may take its electrons."], "nuclei": [{"nucleus": "¹⁷O of atom 77", "is": "the most changed O within 4 Å", "neighbours_(and_how_many_O_each_metal_has)": "In at 2.17 Å (6 O), In at 2.18 Å (4 O), In at 2.21 Å (6 O), In at 2.25 Å (5 O)", "from_the_defect_Å": 2.41, "in_the_perfect_film": "In at 2.10 Å (6 O), In at 2.15 Å (5 O), In at 2.15 Å (6 O), In at 2.34 Å (6 O)", "moved_from_there_Å": 0.22, "in_the_perfect_film_in_r²SCAN": {"C_Q_MHz": 2.47, "η": 0.36}, "C_Q_MHz": {"r²SCAN": 1.68, "LAK": 1.63, "HSE06": 1.78}, "η": {"r²SCAN": 0.53, "LAK": 0.5, "HSE06": 0.58}}, {"nucleus": "¹¹⁵In of atom 53", "is": "a metal with a share of the trapped electrons", "neighbours": "O at 2.14, 2.18, 2.26 and 2.28 Å; nearest metal In at 2.90 Å", "from_the_defect_Å": 1.95, "in_the_perfect_film": "O at 2.11, 2.13, 2.15, 2.19 and 2.28 Å; nearest metal In at 3.26 Å", "moved_from_there_Å": 0.35, "s_electrons_gained_in_r²SCAN": 0.1, "in_the_perfect_film_in_r²SCAN": {"C_Q_MHz": 306, "η": 0.65}, "C_Q_MHz": {"r²SCAN": 179, "LAK": -179, "HSE06": 185}, "η": {"r²SCAN": 0.94, "LAK": 0.95, "HSE06": 0.99}}, {"nucleus": "¹¹⁵In of atom 34", "is": "a metal with a share of the trapped electrons", "neighbours": "O at 2.09, 2.10, 2.12 and 2.22 Å; nearest metal In at 2.90 Å", "from_the_defect_Å": 1.9, "in_the_perfect_film": "O at 2.07, 2.08, 2.08, 2.10 and 2.15 Å; nearest metal In at 3.19 Å", "moved_from_there_Å": 0.22, "s_electrons_gained_in_r²SCAN": 0.07, "in_the_perfect_film_in_r²SCAN": {"C_Q_MHz": -102, "η": 0.75}, "C_Q_MHz": {"r²SCAN": -79, "LAK": -76, "HSE06": -83}, "η": {"r²SCAN": 0.81, "LAK": 0.77, "HSE06": 0.81}}], "other_atoms_within_4_Å": {"columns": "the atom (and its neighbours), its distance from the defect in Å, C_Q in MHz in the perfect film in r²SCAN, the same here in r²SCAN, LAK and HSE06, and η here in r²SCAN", "rows": ["In 47 (5 O, was 6 O) 2.28 -128 272 268 285 0.41", "In 58 (5 O) 2.44 325 325 322 344 0.93", "O 88 (In4) 2.67 1.93 -2.37 -2.02 -2.41 0.57", "O 156 (In4) 2.70 2.07 2.87 2.66 2.93 0.57", "O 134 (In3) 2.87 5.87 6.56 6.11 6.84 0.26", "O 85 (In3Zn) 2.93 1.88 2.64 2.42 2.75 0.75", "O 86 (In4) 3.25 2.10 2.45 2.22 2.63 0.40", "O 138 (In3) 3.28 4.93 4.16 3.70 4.46 0.30", "O 164 (In3Zn) 3.32 -3.04 -3.13 -2.92 -3.30 0.69", "O 153 (In4) 3.46 2.66 2.80 2.67 2.96 0.16", "In 30 (6 O) 3.78 169 -156 -153 -164 0.90", "In 45 (6 O) 3.83 82 89 89 94 0.83"]}, "run_times": ["r²SCAN ground state, with core levels and field gradients, in VASP, 2 runs (173 to 174 atoms): 490 to 573 s each on 16 vCPUs (Intel Xeon).", "LAK ground state, with core levels and field gradients, in VASP (173 atoms): 922 s on 16 vCPUs (AMD EPYC).", "HSE06 ground state, with core levels and field gradients, in VASP (173 atoms): 1,985 s on 16 vCPUs (Intel Xeon)."]}